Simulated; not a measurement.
{"formula": "Sr2InSn2", "space_group": "C2/m", "property": "Bader charges", "method": {"name": "r²SCAN, with Bader's analysis of the density", "program": "our DFT code", "known_error": "In our tests on over 100 crystals, our DFT code's and VASP's mean charges of an element differed by 0.01 e in the median, and by about 0.3 e at most, in perchlorates, where our DFT code's match a calculation with all the electrons."}, "notes": ["Sites are numbered by element in the order of the structure's list, and are given only where an element's atoms differ by 0.05 e or more.", "A Bader charge is not an oxidation state: in a salt it's usually smaller, and in an alloy it also counts how the atoms share the space.", "Our own script averages the atoms' charges, and gives any maximum of the density on a bond between two like atoms of a non-metal or metalloid to those atoms.", "Electrons between the atoms, as in an electride, count as an atom's unless the density has a maximum there.", "The values leave out spin–orbit coupling."], "values": {"mean_charges_e": {"Sr": 1.34, "In": -0.32, "Sn": -1.18}, "charges_of_unlike_sites_e": {"Sn1": -0.93, "Sn2": -1.42}, "mean_basin_volumes_Å3": {"Sr": 22.3, "In": 31.3, "Sn": 43.0}}, "structure": {"cell": {"a": 12.509, "b": 4.944, "c": 11.664, "beta": 116.14}, "sites": [["Sr", "4i", 0.0054, 0, 0.1732], ["Sr", "4i", 0.178, 0, 0.6051], ["In", "4i", 0.3045, 0, 0.1533], ["Sn", "4i", 0.3471, 0, 0.9214], ["Sn", "4i", 0.4638, 0, 0.6071]], "relaxed_in": "r²SCAN", "starting_structure": "a calculated one from the Alexandria database"}, "ground_state": {"method": "r²SCAN", "program": "our DFT code", "energy_above_hull_meV_per_atom": 43, "magnetic_order": "none"}, "run_times": {"this_property": ["Our DFT code, r²SCAN single point with Bader charges (10 atoms, 288 k-points): 16 s on 16 vCPUs (AMD EPYC)."]}}